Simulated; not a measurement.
{"formula": "Ce4ZrO10", "space_group": "R-3m", "property": "refractive index and optical absorption", "method": {"name": "r²SCAN by independent particles, moved to HSE06's gap, without excitons, local fields, phonons or spin–orbit coupling", "program": "dft", "known_error": "In our tests on 54 crystals with direct gaps over 1.2 eV, it missed the refractive index measured below the gap by 3% on average, while Abbe numbers were about a quarter too high, and absorption near the edge was often only half the measured."}, "notes": ["r²SCAN misplaces the f levels of Ce, so the transitions from or to them are unreliable.", "The onsets share the error of HSE06's gap. In our three tests on gaps that end in an empty f level, HSE06 without spin–orbit coupling lay 0 to 1.1 eV above the measured optical gap.", "Coordinates of k are in the reciprocal axes of the conventional cell.", "The remaining notes are on the crystal's structure and ground state.", "The gap in r²SCAN is typically 20 to 30% too narrow, by our tests."], "caution": "Some of these results are doubtful; see the notes after them.", "structure": {"cell": {"a": 3.806, "c": 46.314}, "sites": [["Ce", "6c", 0, 0, 0.201], ["Ce", "6c", 0, 0, 0.397], ["Zr", "3a", 0, 0, 0], ["O", "6c", 0, 0, 0.0461], ["O", "6c", 0, 0, 0.1496], ["O", "6c", 0, 0, 0.2525], ["O", "6c", 0, 0, 0.347], ["O", "6c", 0, 0, 0.4485]], "relaxed_in": "r²SCAN", "starting_structure": "a calculated one from the Materials Project"}, "values": {"refractive_index_at_long_wavelengths": 2.37, "electronic_permittivity": 5.62, "refractive_index_at_589_nm": 2.49, "refractive_index_at_589_nm_by_polarisation": {"across c": 2.48, "along c": 2.51}, "birefringence_at_long_wavelengths": 0.018, "birefringence_at_589_nm": 0.026, "abbe_number": 14, "onset_of_direct_absorption_at_1_per_μm_eV": 3.48, "onset_above_band_gap_eV": 0.16, "onset_of_direct_absorption_at_10_per_μm_eV": 3.81, "direct_absorption_at_589_nm_per_μm": 0, "efficiency_of_an_ideal_solar_cell_0.5_μm_thick_by_direct_absorption_percent": 1.3}, "ground_state": {"method": "r²SCAN", "program": "dft", "energy_above_hull_meV_per_atom": 29, "magnetic_order": "none"}, "notes_on_the_results": {"notes": ["Every transition is moved up by 1.31 eV, which makes the least direct gap 3.38 eV, as in HSE06. The band gap in HSE06 is 3.32 eV, and without phonons nothing is absorbed between the two.", "The transition across r²SCAN's least direct gap, at a point near k = (0.33, 0.33, 0), is weak: its Kane energy 2|p|²/m is 0.02 eV, as a mean over polarisations (0.00 across c and 0.07 along c). That is summed over the 3 transitions within about 0.03 eV of the lowest. The first transition at that point whose mean Kane energy is 1 eV or more lies 2.99 eV higher.", "Some polarisation reaches 1 per μm at 3.40 eV, and at 3.56 eV all of them do, a spread of 0.16 eV. By axis, it is first reached at 3.56 eV across c and 3.40 eV along c. In between, the strongest absorption falls back to 1.1 per μm, at 3.54 eV.", "Up to 10 eV, the mean ε₂, smoothed by 0.1 eV, has peaks of 9.2 at 4.2 eV and 4.6 at 6.7 eV.", "Spin–orbit coupling, which is left out, narrows the band gap by 0.07 eV, and may move the onsets by as much."]}, "run_times": {"this_property": ["HSE06 single point with band energies (15 atoms, 64 k-points, bands at 5 k-points): 93 s on 16 vCPUs (AMD EPYC).", "r²SCAN single point with independent-particle optics (15 atoms, 121 k-points, 157 bands, k·p interpolation between the k-points): 84 s on 4 vCPUs (Intel Xeon).", "r²SCAN single point with independent-particle optics (15 atoms, 121 k-points, 1 k-point for the optics, 75 empty bands): 36 s on 4 vCPUs (Intel Xeon).", "Together these used 33 vCPU-minutes."]}}